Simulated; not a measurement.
{"material": "amorphous Ti₀.₈Ca₀.₂O₁.₈ on GaN", "family": "amorphous insulators on GaN and silicon carbide", "design": {"channel": "GaN", "host": "Ti", "guest": "Ca", "share": 0.2, "nitrogen": 0}, "what": "one periodic stack of amorphous Ti₀.₈Ca₀.₂O₁.₈ and GaN(0001), with two interfaces", "formula": "Ca8Ga120Ti32H18N120O81", "method": "Quenched from the melt with the learned potential PET-MAD, and partly relaxed in r²SCAN with the channel's inner planes held. The barriers use this stack's line-up, HSE06 edges for the channel, and dielectric-dependent PBE0 edges for the vibrating glass. The channel is two mirrored halves, whose backs are capped with hydrogen and face each other across a gap.", "check_against_measurements": {"summary": "Barriers for holes were compared with 18 photoemission values from three groups, mostly of simple oxides on GaN. A change of insulator within one group's values was 0.63 eV off, against 1.03 eV for predicting no change, but among the metal oxides alone it was hardly better than predicting no change. Barriers for electrons failed the same check (1.6 eV off, no better than no change), and oxynitrides, the interface's own dipole and the other properties are unchecked.", "properties": {"barrier for holes": {"bar": "missed, with an error in a change of 0.63 eV, where 0.5 was allowed and predicting no change gives 1.03", "least_change_taken_as_resolved": "0.65 eV"}}, "failed": {"barrier for electrons": "an error in a change of 1.63 eV, against a bar of 0.50 and 1.60 for predicting no change"}}, "known_limit": "Against 12 measured cases on GaN and SiC, ten of this method's conduction edges were within about 0.8 eV, as often high as low. MgO's was about 3 eV too low, and that of an oxide of Al and Ti 1.5 eV too high. So a change in the barrier for electrons between insulators was no better than predicting none.", "caveats": ["By our own rule, a cell is partly crystallised if its cations' strongest Bragg peak is over half a perfect crystal's. Glassy ones have 0.15 to 0.4 of it, and some lie between.", "The hybrid's gaps of these glasses can miss those of real films by about 2 eV either way. Silica's is 9.9 eV against a measured 8.9 (Afanas'ev and Stesmans, 2000), and MgO's barriers on GaN are 2.3 eV for holes and 0.1 for electrons, against a measured 1.2 and 2.8 (Supardan and colleagues, 2019)."], "against_photoemission": "This very pair wasn't compared. In the check's TiO₂ on GaN, the insulator's conduction edge over the channel's valence edge is 0.53 eV above one group's measured value, and the barrier for holes is 0.34 eV above one group's measured value. This design may miss by another amount.", "quench_ps": 14.1, "partly_crystallised": false, "strongest_bragg_peak_of_the_cations": 0.293, "barriers_ev": {"electrons": 0.842, "holes": 0.927}, "r2scan_gap_at_one_k_point_ev": 2.402, "largest_force_left_ev_angstrom": 0.066, "structure_from_learned_potential": {"lattice_angstrom": [[9.567, 5.524, 0.0], [-9.567, 5.524, 0.0], [0.0, 0.0, 46.045]], "sites_fractional": [["Ga", 0.9979, 0.5016, 0.6072], ["Ga", 0.1641, 0.8342, 0.6079], ["Ga", 0.9937, 0.9959, 0.6103], ["Ga", 0.1645, 0.3359, 0.6097], ["Ga", 0.331, 0.6654, 0.609], ["Ga", 0.3309, 0.1655, 0.6081], ["Ga", 0.4943, 0.4972, 0.6087], ["Ga", 0.6609, 0.8365, 0.6102], ["Ga", 0.4932, 0.997, 0.6094], ["Ga", 0.6641, 0.3351, 0.609], ["Ga", 0.831, 0.6643, 0.609], ["Ga", 0.8353, 0.1716, 0.6112], ["N", 0.1661, 0.6683, 0.5954], ["N", 0.3302, 0.9995, 0.5943], ["N", 0.1614, 0.1655, 0.5971], ["N", 0.33, 0.4994, 0.5947], ["N", 0.4954, 0.8329, 0.5946], ["N", 0.4974, 0.3329, 0.5945], ["N", 0.6634, 0.6679, 0.5972], ["N", 0.8306, 0.0023, 0.5966], ["N", 0.6644, 0.1657, 0.5975], ["N", 0.8301, 0.499, 0.5944], ["N", 0.9959, 0.8324, 0.5948], ["N", 0.9986, 0.334, 0.5949], ["Ga", 0.1672, 0.6671, 0.5528], ["Ga", 0.3333, 0.9999, 0.5525], ["Ga", 0.1656, 0.1664, 0.5536], ["Ga", 0.3327, 0.4999, 0.5527], ["Ga", 0.4995, 0.8332, 0.5528], ["Ga", 0.4999, 0.3334, 0.5526], ["Ga", 0.6663, 0.6671, 0.5536], ["Ga", 0.8331, 0.0006, 0.5537], ["Ga", 0.6667, 0.1663, 0.5538], ["Ga", 0.8328, 0.4999, 0.5525], ["Ga", 0.9994, 0.8334, 0.5528], ["Ga", 0.9998, 0.3328, 0.5529], ["N", 0.0, 0.5, 0.539], ["N", 0.1667, 0.8333, 0.539], ["N", 0.0, 0.0, 0.539], ["N", 0.1667, 0.3333, 0.539], ["N", 0.3333, 0.6667, 0.539], ["N", 0.3333, 0.1667, 0.539], ["N", 0.5, 0.5, 0.539], ["N", 0.6667, 0.8333, 0.539], ["N", 0.5, 0.0, 0.539], ["N", 0.6667, 0.3333, 0.539], ["N", 0.8333, 0.6667, 0.539], ["N", 0.8333, 0.1667, 0.539], ["Ga", 0.0, 0.5, 0.4965], ["Ga", 0.1667, 0.8333, 0.4965], ["Ga", 0.0, 0.0, 0.4965], ["Ga", 0.1667, 0.3333, 0.4965], ["Ga", 0.3333, 0.6667, 0.4965], ["Ga", 0.3333, 0.1667, 0.4965], ["Ga", 0.5, 0.5, 0.4965], ["Ga", 0.6667, 0.8333, 0.4965], ["Ga", 0.5, 0.0, 0.4965], ["Ga", 0.6667, 0.3333, 0.4965], ["Ga", 0.8333, 0.6667, 0.4965], ["Ga", 0.8333, 0.1667, 0.4965], ["N", 0.1667, 0.6667, 0.4826], ["N", 0.3333, 1.0, 0.4826], ["N", 0.1667, 0.1667, 0.4826], ["N", 0.3333, 0.5, 0.4826], ["N", 0.5, 0.8333, 0.4826], ["N", 0.5, 0.3333, 0.4826], ["N", 0.6667, 0.6667, 0.4826], ["N", 0.8333, 1.0, 0.4826], ["N", 0.6667, 0.1667, 0.4826], ["N", 0.8333, 0.5, 0.4826], ["N", 0.0, 0.8333, 0.4826], ["N", 1.0, 0.3333, 0.4826], ["Ga", 0.1667, 0.6667, 0.4401], ["Ga", 0.3333, 1.0, 0.4401], ["Ga", 0.1667, 0.1667, 0.4401], ["Ga", 0.3333, 0.5, 0.4401], ["Ga", 0.5, 0.8333, 0.4401], ["Ga", 0.5, 0.3333, 0.4401], ["Ga", 0.6667, 0.6667, 0.4401], ["Ga", 0.8333, 1.0, 0.4401], ["Ga", 0.6667, 0.1667, 0.4401], ["Ga", 0.8333, 0.5, 0.4401], ["Ga", 0.0, 0.8333, 0.4401], ["Ga", 1.0, 0.3333, 0.4401], ["N", 0.0, 0.5, 0.4262], ["N", 0.1667, 0.8333, 0.4262], ["N", 0.0, 0.0, 0.4262], ["N", 0.1667, 0.3333, 0.4262], ["N", 0.3333, 0.6667, 0.4262], ["N", 0.3333, 0.1667, 0.4262], ["N", 0.5, 0.5, 0.4262], ["N", 0.6667, 0.8333, 0.4262], ["N", 0.5, 0.0, 0.4262], ["N", 0.6667, 0.3333, 0.4262], ["N", 0.8333, 0.6667, 0.4262], ["N", 0.8333, 0.1667, 0.4262], ["Ga", 0.0, 0.5, 0.3837], ["Ga", 0.1667, 0.8333, 0.3837], ["Ga", 0.0, 0.0, 0.3837], ["Ga", 0.1667, 0.3333, 0.3837], ["Ga", 0.3333, 0.6667, 0.3837], ["Ga", 0.3333, 0.1667, 0.3837], ["Ga", 0.5, 0.5, 0.3837], ["Ga", 0.6667, 0.8333, 0.3837], ["Ga", 0.5, 0.0, 0.3837], ["Ga", 0.6667, 0.3333, 0.3837], ["Ga", 0.8333, 0.6667, 0.3837], ["Ga", 0.8333, 0.1667, 0.3837], ["N", 0.1667, 0.6667, 0.3698], ["N", 0.3333, 1.0, 0.3698], ["N", 0.1667, 0.1667, 0.3698], ["N", 0.3333, 0.5, 0.3698], ["N", 0.5, 0.8333, 0.3698], ["N", 0.5, 0.3333, 0.3698], ["N", 0.6667, 0.6667, 0.3698], ["N", 0.8333, 1.0, 0.3698], ["N", 0.6667, 0.1667, 0.3698], ["N", 0.8333, 0.5, 0.3698], ["N", 0.0, 0.8333, 0.3698], ["N", 1.0, 0.3333, 0.3698], ["H", 0.3333, 1.0, 0.3477], ["H", 0.1667, 0.1667, 0.3477], ["H", 0.3333, 0.5, 0.3477], ["H", 0.5, 0.8333, 0.3477], ["H", 0.6667, 0.6667, 0.3477], ["H", 0.6667, 0.1667, 0.3477], ["H", 0.8333, 0.5, 0.3477], ["H", 0.0, 0.8333, 0.3477], ["H", 1.0, 0.3333, 0.3477], ["Ga", 0.9982, 0.5021, 0.9971], ["Ga", 0.168, 0.8334, 0.001], ["Ga", 0.006, 0.0037, 0.0016], ["Ga", 0.1726, 0.3358, 0.9991], ["Ga", 0.3347, 0.67, 0.9991], ["Ga", 0.3361, 0.1675, 0.0013], ["Ga", 0.5054, 0.5031, 0.0004], ["Ga", 0.6685, 0.835, 0.0017], ["Ga", 0.4974, 0.9999, 0.9969], ["Ga", 0.6691, 0.3331, 0.0017], ["Ga", 0.8386, 0.6706, 0.0005], ["Ga", 0.8333, 0.1638, 0.9995], ["N", 0.1649, 0.6634, 0.0135], ["N", 0.3341, 0.9993, 0.014], ["N", 0.1721, 0.1723, 0.0153], ["N", 0.3371, 0.5041, 0.0131], ["N", 0.5006, 0.8368, 0.0132], ["N", 0.5029, 0.3353, 0.0142], ["N", 0.6715, 0.6686, 0.015], ["N", 0.8373, 0.0012, 0.0144], ["N", 0.6654, 0.1615, 0.0135], ["N", 0.8359, 0.5025, 0.014], ["N", 0.0034, 0.8355, 0.0146], ["N", 0.002, 0.3358, 0.0113], ["Ga", 0.1661, 0.6654, 0.0559], ["Ga", 0.334, 0.9998, 0.0563], ["Ga", 0.1677, 0.1679, 0.0568], ["Ga", 0.3339, 0.5007, 0.0558], ["Ga", 0.4997, 0.8342, 0.0558], ["Ga", 0.5004, 0.3339, 0.0565], ["Ga", 0.6675, 0.6668, 0.0567], ["Ga", 0.834, 0.0004, 0.0565], ["Ga", 0.6659, 0.1647, 0.0559], ["Ga", 0.8344, 0.5007, 0.0563], ["Ga", 0.0004, 0.8335, 0.0567], ["Ga", 0.0005, 0.3342, 0.0552], ["N", 0.0, 0.5, 0.0703], ["N", 0.1667, 0.8333, 0.0703], ["N", 0.0, 0.0, 0.0703], ["N", 0.1667, 0.3333, 0.0703], ["N", 0.3333, 0.6667, 0.0703], ["N", 0.3333, 0.1667, 0.0703], ["N", 0.5, 0.5, 0.0703], ["N", 0.6667, 0.8333, 0.0703], ["N", 0.5, 0.0, 0.0703], ["N", 0.6667, 0.3333, 0.0703], ["N", 0.8333, 0.6667, 0.0703], ["N", 0.8333, 0.1667, 0.0703], ["Ga", 0.0, 0.5, 0.1128], ["Ga", 0.1667, 0.8333, 0.1128], ["Ga", 0.0, 0.0, 0.1128], ["Ga", 0.1667, 0.3333, 0.1128], ["Ga", 0.3333, 0.6667, 0.1128], ["Ga", 0.3333, 0.1667, 0.1128], ["Ga", 0.5, 0.5, 0.1128], ["Ga", 0.6667, 0.8333, 0.1128], ["Ga", 0.5, 0.0, 0.1128], ["Ga", 0.6667, 0.3333, 0.1128], ["Ga", 0.8333, 0.6667, 0.1128], ["Ga", 0.8333, 0.1667, 0.1128], ["N", 0.1667, 0.6667, 0.1267], ["N", 0.3333, 1.0, 0.1267], ["N", 0.1667, 0.1667, 0.1267], ["N", 0.3333, 0.5, 0.1267], ["N", 0.5, 0.8333, 0.1267], ["N", 0.5, 0.3333, 0.1267], ["N", 0.6667, 0.6667, 0.1267], ["N", 0.8333, 1.0, 0.1267], ["N", 0.6667, 0.1667, 0.1267], ["N", 0.8333, 0.5, 0.1267], ["N", 0.0, 0.8333, 0.1267], ["N", 1.0, 0.3333, 0.1267], ["Ga", 0.1667, 0.6667, 0.1692], ["Ga", 0.3333, 1.0, 0.1692], ["Ga", 0.1667, 0.1667, 0.1692], ["Ga", 0.3333, 0.5, 0.1692], ["Ga", 0.5, 0.8333, 0.1692], ["Ga", 0.5, 0.3333, 0.1692], ["Ga", 0.6667, 0.6667, 0.1692], ["Ga", 0.8333, 1.0, 0.1692], ["Ga", 0.6667, 0.1667, 0.1692], ["Ga", 0.8333, 0.5, 0.1692], ["Ga", 0.0, 0.8333, 0.1692], ["Ga", 1.0, 0.3333, 0.1692], ["N", 0.0, 0.5, 0.1831], ["N", 0.1667, 0.8333, 0.1831], ["N", 0.0, 0.0, 0.1831], ["N", 0.1667, 0.3333, 0.1831], ["N", 0.3333, 0.6667, 0.1831], ["N", 0.3333, 0.1667, 0.1831], ["N", 0.5, 0.5, 0.1831], ["N", 0.6667, 0.8333, 0.1831], ["N", 0.5, 0.0, 0.1831], ["N", 0.6667, 0.3333, 0.1831], ["N", 0.8333, 0.6667, 0.1831], ["N", 0.8333, 0.1667, 0.1831], ["Ga", 0.0, 0.5, 0.2256], ["Ga", 0.1667, 0.8333, 0.2256], ["Ga", 0.0, 0.0, 0.2256], ["Ga", 0.1667, 0.3333, 0.2256], ["Ga", 0.3333, 0.6667, 0.2256], ["Ga", 0.3333, 0.1667, 0.2256], ["Ga", 0.5, 0.5, 0.2256], ["Ga", 0.6667, 0.8333, 0.2256], ["Ga", 0.5, 0.0, 0.2256], ["Ga", 0.6667, 0.3333, 0.2256], ["Ga", 0.8333, 0.6667, 0.2256], ["Ga", 0.8333, 0.1667, 0.2256], ["N", 0.1667, 0.6667, 0.2395], ["N", 0.3333, 1.0, 0.2395], ["N", 0.1667, 0.1667, 0.2395], ["N", 0.3333, 0.5, 0.2395], ["N", 0.5, 0.8333, 0.2395], ["N", 0.5, 0.3333, 0.2395], ["N", 0.6667, 0.6667, 0.2395], ["N", 0.8333, 1.0, 0.2395], ["N", 0.6667, 0.1667, 0.2395], ["N", 0.8333, 0.5, 0.2395], ["N", 0.0, 0.8333, 0.2395], ["N", 1.0, 0.3333, 0.2395], ["H", 0.3333, 1.0, 0.2617], ["H", 0.1667, 0.1667, 0.2617], ["H", 0.3333, 0.5, 0.2617], ["H", 0.5, 0.8333, 0.2617], ["H", 0.6667, 0.6667, 0.2617], ["H", 0.6667, 0.1667, 0.2617], ["H", 0.8333, 0.5, 0.2617], ["H", 0.0, 0.8333, 0.2617], ["H", 1.0, 0.3333, 0.2617], ["Ti", 0.0005, 0.8305, 0.6687], ["O", 0.6459, 0.4462, 0.6972], ["O", 0.2868, 0.3924, 0.8898], ["O", 0.4373, 0.2637, 0.7876], ["Ti", 0.4756, 0.8233, 0.6695], ["O", 0.7379, 0.0345, 0.7726], ["O", 0.9434, 0.3278, 0.7546], ["O", 0.593, 0.267, 0.9121], ["O", 0.1589, 0.8034, 0.961], ["O", 0.2134, 0.3083, 0.7564], ["O", 0.0693, 0.6146, 0.8072], ["Ca", 0.1328, 0.088, 0.7333], ["O", 0.3622, 0.9724, 0.9069], ["O", 0.4401, 0.7718, 0.9065], ["Ti", 0.3389, 0.8156, 0.932], ["O", 0.2235, 0.2796, 0.8308], ["Ca", 0.1232, 0.6666, 0.7188], ["O", 0.3378, 0.8549, 0.6967], ["Ti", 0.0961, 0.3538, 0.7349], ["O", 0.4577, 0.9898, 0.9566], ["O", 0.1855, 0.0849, 0.7904], ["O", 0.3521, 0.1585, 0.6477], ["O", 0.8145, 0.5198, 0.911], ["Ca", 0.4875, 0.9647, 0.7377], ["O", 0.6847, 0.558, 0.8577], ["Ti", 0.8504, 0.1048, 0.9234], ["O", 0.6378, 0.8668, 0.6489], ["O", 0.1617, 0.4721, 0.6993], ["O", 0.4526, 0.1582, 0.694], ["O", 0.6894, 0.0261, 0.8965], ["Ti", 0.9014, 0.5611, 0.7897], ["O", 0.6225, 0.0555, 0.8428], ["Ti", 0.2291, 0.6871, 0.7853], ["O", 0.9315, 0.6826, 0.6994], ["Ti", 0.6611, 0.4133, 0.8815], ["Ti", 0.2877, 0.2945, 0.7922], ["O", 0.7376, 0.333, 0.8597], ["O", 0.8742, 0.2047, 0.6514], ["O", 0.1916, 0.5703, 0.7561], ["Ti", 0.8513, 0.9681, 0.7857], ["O", 0.4541, 0.4552, 0.6479], ["O", 0.7669, 0.3701, 0.7901], ["O", 0.1452, 0.9541, 0.6951], ["Ti", 0.4328, 0.1281, 0.9293], ["O", 0.4096, 0.7517, 0.8051], ["O", 0.1546, 0.8499, 0.6482], ["Ti", 0.6036, 0.7465, 0.7178], ["O", 0.807, 0.9023, 0.9123], ["O", 0.8085, 0.6274, 0.8096], ["O", 0.4496, 0.9609, 0.649], ["Ti", 0.3248, 0.4708, 0.6747], ["O", 0.4305, 0.4955, 0.7943], ["Ca", 0.3654, 0.5344, 0.9283], ["O", 0.3316, 0.6849, 0.9592], ["O", 0.9356, 0.6426, 0.7539], ["Ti", 0.7751, 0.738, 0.8396], ["O", 0.0506, 0.8645, 0.9141], ["Ti", 0.4842, 0.3153, 0.6707], ["Ti", 0.8046, 0.499, 0.6769], ["Ti", 0.9774, 0.9463, 0.894], ["O", 0.9127, 0.8026, 0.8663], ["O", 0.3377, 0.0846, 0.7447], ["O", 0.6581, 0.1999, 0.7389], ["O", 0.6706, 0.82, 0.9622], ["Ti", 0.6879, 0.6858, 0.9449], ["O", 0.8864, 0.4096, 0.6953], ["Ti", 0.5156, 0.6793, 0.7854], ["O", 0.8551, 0.6593, 0.6488], ["O", 0.6497, 0.79, 0.8572], ["O", 0.9133, 0.1736, 0.8542], ["O", 0.66, 0.364, 0.6487], ["Ti", 0.7657, 0.2194, 0.7678], ["O", 0.015, 0.2012, 0.7119], ["Ti", 0.6212, 0.8208, 0.8934], ["O", 0.5048, 0.7532, 0.7504], ["Ti", 0.027, 0.1274, 0.833], ["O", 0.6858, 0.3157, 0.963], ["O", 0.795, 0.8184, 0.7041], ["O", 0.9618, 0.9555, 0.6504], ["O", 0.9065, 0.9375, 0.8236], ["O", 0.3428, 0.1683, 0.9612], ["Ca", 0.608, 0.3945, 0.8194], ["O", 0.3576, 0.3502, 0.6956], ["Ca", 0.196, 0.8768, 0.8723], ["O", 0.3488, 0.6611, 0.6491], ["Ca", 0.8279, 0.0186, 0.6808], ["O", 0.5119, 0.0593, 0.7874], ["O", 0.4754, 0.31, 0.8636], ["Ti", 0.9997, 0.3717, 0.6704], ["O", 0.159, 0.7029, 0.9114], ["Ti", 0.4787, 0.9483, 0.8183], ["O", 0.2971, 0.1692, 0.9101], ["O", 0.5366, 0.5312, 0.9609], ["Ca", 0.5287, 0.3056, 0.7371], ["Ti", 0.3184, 0.9929, 0.6765], ["O", 0.4657, 0.643, 0.693], ["O", 0.6663, 0.6411, 0.7443], ["Ti", 0.8036, 0.3771, 0.9332], ["Ti", 0.2942, 0.2604, 0.8728], ["O", 0.1149, 0.068, 0.8653], ["O", 0.9212, 0.9036, 0.7559], ["O", 0.9858, 0.1519, 0.7958], ["O", 0.5982, 0.6527, 0.9099], ["O", 0.8549, 0.2699, 0.9087], ["Ti", 0.8469, 0.7338, 0.7343], ["O", 0.6874, 0.7822, 0.8], ["O", 0.0545, 0.032, 0.9633], ["O", 0.1649, 0.3672, 0.6499], ["O", 0.2577, 0.8442, 0.768], ["O", 0.3219, 0.9395, 0.8291], ["Ti", 0.0248, 0.6976, 0.9355], ["Ti", 0.179, 0.1721, 0.942], ["O", 0.8519, 0.6898, 0.9595], ["O", 0.9678, 0.5106, 0.956], ["O", 0.9914, 0.4982, 0.6472], ["O", 0.8323, 0.1393, 0.9597], ["Ti", 0.7579, 0.1724, 0.8678], ["Ti", 0.3226, 0.0469, 0.7819], ["O", 0.2075, 0.3338, 0.9591], ["O", 0.0282, 0.1341, 0.9139], ["O", 0.6071, 0.9083, 0.7032]]}, "structure_after_r2scan": {"lattice_angstrom": [[9.567, 5.524, 0.0], [-9.567, 5.524, 0.0], [0.0, 0.0, 46.045]], "sites_fractional": [["Ga", 0.9994, 0.5017, 0.6071], ["Ga", 0.1658, 0.8344, 0.608], ["Ga", 0.9954, 0.9956, 0.6107], ["Ga", 0.166, 0.3363, 0.6097], ["Ga", 0.3332, 0.6657, 0.6092], ["Ga", 0.3331, 0.1658, 0.6085], ["Ga", 0.4956, 0.4971, 0.6087], ["Ga", 0.6626, 0.8368, 0.6103], ["Ga", 0.4947, 0.9969, 0.6096], ["Ga", 0.6657, 0.336, 0.6092], ["Ga", 0.833, 0.6648, 0.6094], ["Ga", 0.837, 0.1715, 0.6115], ["N", 0.1679, 0.6685, 0.5954], ["N", 0.3318, 0.9997, 0.5945], ["N", 0.1632, 0.1656, 0.5972], ["N", 0.3316, 0.4997, 0.5947], ["N", 0.4971, 0.8333, 0.5947], ["N", 0.499, 0.333, 0.5945], ["N", 0.6651, 0.6681, 0.5973], ["N", 0.8325, 0.0025, 0.5967], ["N", 0.666, 0.1662, 0.5977], ["N", 0.8317, 0.4996, 0.5944], ["N", 0.9977, 0.8327, 0.5949], ["N", 0.9998, 0.3341, 0.5948], ["Ga", 0.1675, 0.6673, 0.5529], ["Ga", 0.3335, 1.0, 0.5526], ["Ga", 0.1658, 0.1664, 0.5538], ["Ga", 0.3329, 0.5, 0.5528], ["Ga", 0.4996, 0.8333, 0.5529], ["Ga", 0.5001, 0.3334, 0.5527], ["Ga", 0.6665, 0.6672, 0.5538], ["Ga", 0.8333, 0.0007, 0.5538], ["Ga", 0.6669, 0.1664, 0.554], ["Ga", 0.8329, 0.5, 0.5526], ["Ga", 0.9996, 0.8335, 0.5529], ["Ga", 0.9999, 0.3328, 0.5529], ["N", 0.0, 0.5, 0.539], ["N", 0.1667, 0.8333, 0.539], ["N", 0.0, 0.0, 0.539], ["N", 0.1667, 0.3333, 0.539], ["N", 0.3333, 0.6667, 0.539], ["N", 0.3333, 0.1667, 0.539], ["N", 0.5, 0.5, 0.539], ["N", 0.6667, 0.8333, 0.539], ["N", 0.5, 0.0, 0.539], ["N", 0.6667, 0.3333, 0.539], ["N", 0.8333, 0.6667, 0.539], ["N", 0.8333, 0.1667, 0.539], ["Ga", 0.0, 0.5, 0.4965], ["Ga", 0.1667, 0.8333, 0.4965], ["Ga", 0.0, 0.0, 0.4965], ["Ga", 0.1667, 0.3333, 0.4965], ["Ga", 0.3333, 0.6667, 0.4965], ["Ga", 0.3333, 0.1667, 0.4965], ["Ga", 0.5, 0.5, 0.4965], ["Ga", 0.6667, 0.8333, 0.4965], ["Ga", 0.5, 0.0, 0.4965], ["Ga", 0.6667, 0.3333, 0.4965], ["Ga", 0.8333, 0.6667, 0.4965], ["Ga", 0.8333, 0.1667, 0.4965], ["N", 0.1667, 0.6667, 0.4826], ["N", 0.3333, 1.0, 0.4826], ["N", 0.1667, 0.1667, 0.4826], ["N", 0.3333, 0.5, 0.4826], ["N", 0.5, 0.8333, 0.4826], ["N", 0.5, 0.3333, 0.4826], ["N", 0.6667, 0.6667, 0.4826], ["N", 0.8333, 1.0, 0.4826], ["N", 0.6667, 0.1667, 0.4826], ["N", 0.8333, 0.5, 0.4826], ["N", 0.0, 0.8333, 0.4826], ["N", 1.0, 0.3333, 0.4826], ["Ga", 0.1667, 0.6667, 0.4401], ["Ga", 0.3333, 1.0, 0.4401], ["Ga", 0.1667, 0.1667, 0.4401], ["Ga", 0.3333, 0.5, 0.4401], ["Ga", 0.5, 0.8333, 0.4401], ["Ga", 0.5, 0.3333, 0.4401], ["Ga", 0.6667, 0.6667, 0.4401], ["Ga", 0.8333, 1.0, 0.4401], ["Ga", 0.6667, 0.1667, 0.4401], ["Ga", 0.8333, 0.5, 0.4401], ["Ga", 0.0, 0.8333, 0.4401], ["Ga", 1.0, 0.3333, 0.4401], ["N", 0.0, 0.5, 0.4262], ["N", 0.1667, 0.8333, 0.4262], ["N", 0.0, 0.0, 0.4262], ["N", 0.1667, 0.3333, 0.4262], ["N", 0.3333, 0.6667, 0.4262], ["N", 0.3333, 0.1667, 0.4262], ["N", 0.5, 0.5, 0.4262], ["N", 0.6667, 0.8333, 0.4262], ["N", 0.5, 0.0, 0.4262], ["N", 0.6667, 0.3333, 0.4262], ["N", 0.8333, 0.6667, 0.4262], ["N", 0.8333, 0.1667, 0.4262], ["Ga", 0.0, 0.5, 0.3837], ["Ga", 0.1667, 0.8333, 0.3837], ["Ga", 0.0, 0.0, 0.3837], ["Ga", 0.1667, 0.3333, 0.3837], ["Ga", 0.3333, 0.6667, 0.3837], ["Ga", 0.3333, 0.1667, 0.3837], ["Ga", 0.5, 0.5, 0.3837], ["Ga", 0.6667, 0.8333, 0.3837], ["Ga", 0.5, 0.0, 0.3837], ["Ga", 0.6667, 0.3333, 0.3837], ["Ga", 0.8333, 0.6667, 0.3837], ["Ga", 0.8333, 0.1667, 0.3837], ["N", 0.1667, 0.6667, 0.3698], ["N", 0.3333, 1.0, 0.3698], ["N", 0.1667, 0.1667, 0.3698], ["N", 0.3333, 0.5, 0.3698], ["N", 0.5, 0.8333, 0.3698], ["N", 0.5, 0.3333, 0.3698], ["N", 0.6667, 0.6667, 0.3698], ["N", 0.8333, 1.0, 0.3698], ["N", 0.6667, 0.1667, 0.3698], ["N", 0.8333, 0.5, 0.3698], ["N", 0.0, 0.8333, 0.3698], ["N", 1.0, 0.3333, 0.3698], ["H", 0.3333, 1.0, 0.3477], ["H", 0.1667, 0.1667, 0.3477], ["H", 0.3333, 0.5, 0.3477], ["H", 0.5, 0.8333, 0.3477], ["H", 0.6667, 0.6667, 0.3477], ["H", 0.6667, 0.1667, 0.3477], ["H", 0.8333, 0.5, 0.3477], ["H", 0.0, 0.8333, 0.3477], ["H", 1.0, 0.3333, 0.3477], ["Ga", 0.9971, 0.5002, 0.9976], ["Ga", 0.1673, 0.8323, 0.0014], ["Ga", 0.0052, 0.0024, 0.0015], ["Ga", 0.172, 0.3344, 0.9991], ["Ga", 0.3336, 0.6684, 0.9992], ["Ga", 0.3351, 0.166, 0.0013], ["Ga", 0.5041, 0.5016, 0.0005], ["Ga", 0.6676, 0.834, 0.0015], ["Ga", 0.4966, 0.9988, 0.9969], ["Ga", 0.6679, 0.3318, 0.0012], ["Ga", 0.8374, 0.6692, 0.0006], ["Ga", 0.8327, 0.1628, 0.9996], ["N", 0.1641, 0.6622, 0.0136], ["N", 0.3338, 0.9985, 0.0141], ["N", 0.1713, 0.1709, 0.0151], ["N", 0.3362, 0.5028, 0.0132], ["N", 0.4998, 0.8357, 0.0131], ["N", 0.5019, 0.3339, 0.0141], ["N", 0.6706, 0.6678, 0.0149], ["N", 0.8365, 0.0001, 0.0143], ["N", 0.6649, 0.161, 0.0134], ["N", 0.8346, 0.5008, 0.0139], ["N", 0.0025, 0.8342, 0.0146], ["N", 0.0016, 0.3345, 0.0115], ["Ga", 0.166, 0.6653, 0.056], ["Ga", 0.334, 0.9998, 0.0563], ["Ga", 0.1676, 0.1678, 0.0568], ["Ga", 0.3336, 0.5005, 0.0559], ["Ga", 0.4996, 0.8342, 0.0558], ["Ga", 0.5003, 0.3337, 0.0565], ["Ga", 0.6675, 0.6668, 0.0567], ["Ga", 0.8339, 0.0002, 0.0565], ["Ga", 0.6657, 0.1647, 0.0559], ["Ga", 0.834, 0.5004, 0.0562], ["Ga", 0.0002, 0.8334, 0.0567], ["Ga", 0.0005, 0.334, 0.0553], ["N", 0.0, 0.5, 0.0703], ["N", 0.1667, 0.8333, 0.0703], ["N", 0.0, 0.0, 0.0703], ["N", 0.1667, 0.3333, 0.0703], ["N", 0.3333, 0.6667, 0.0703], ["N", 0.3333, 0.1667, 0.0703], ["N", 0.5, 0.5, 0.0703], ["N", 0.6667, 0.8333, 0.0703], ["N", 0.5, 0.0, 0.0703], ["N", 0.6667, 0.3333, 0.0703], ["N", 0.8333, 0.6667, 0.0703], ["N", 0.8333, 0.1667, 0.0703], ["Ga", 0.0, 0.5, 0.1128], ["Ga", 0.1667, 0.8333, 0.1128], ["Ga", 0.0, 0.0, 0.1128], ["Ga", 0.1667, 0.3333, 0.1128], ["Ga", 0.3333, 0.6667, 0.1128], ["Ga", 0.3333, 0.1667, 0.1128], ["Ga", 0.5, 0.5, 0.1128], ["Ga", 0.6667, 0.8333, 0.1128], ["Ga", 0.5, 0.0, 0.1128], ["Ga", 0.6667, 0.3333, 0.1128], ["Ga", 0.8333, 0.6667, 0.1128], ["Ga", 0.8333, 0.1667, 0.1128], ["N", 0.1667, 0.6667, 0.1267], ["N", 0.3333, 1.0, 0.1267], ["N", 0.1667, 0.1667, 0.1267], ["N", 0.3333, 0.5, 0.1267], ["N", 0.5, 0.8333, 0.1267], ["N", 0.5, 0.3333, 0.1267], ["N", 0.6667, 0.6667, 0.1267], ["N", 0.8333, 1.0, 0.1267], ["N", 0.6667, 0.1667, 0.1267], ["N", 0.8333, 0.5, 0.1267], ["N", 0.0, 0.8333, 0.1267], ["N", 1.0, 0.3333, 0.1267], ["Ga", 0.1667, 0.6667, 0.1692], ["Ga", 0.3333, 1.0, 0.1692], ["Ga", 0.1667, 0.1667, 0.1692], ["Ga", 0.3333, 0.5, 0.1692], ["Ga", 0.5, 0.8333, 0.1692], ["Ga", 0.5, 0.3333, 0.1692], ["Ga", 0.6667, 0.6667, 0.1692], ["Ga", 0.8333, 1.0, 0.1692], ["Ga", 0.6667, 0.1667, 0.1692], ["Ga", 0.8333, 0.5, 0.1692], ["Ga", 0.0, 0.8333, 0.1692], ["Ga", 1.0, 0.3333, 0.1692], ["N", 0.0, 0.5, 0.1831], ["N", 0.1667, 0.8333, 0.1831], ["N", 0.0, 0.0, 0.1831], ["N", 0.1667, 0.3333, 0.1831], ["N", 0.3333, 0.6667, 0.1831], ["N", 0.3333, 0.1667, 0.1831], ["N", 0.5, 0.5, 0.1831], ["N", 0.6667, 0.8333, 0.1831], ["N", 0.5, 0.0, 0.1831], ["N", 0.6667, 0.3333, 0.1831], ["N", 0.8333, 0.6667, 0.1831], ["N", 0.8333, 0.1667, 0.1831], ["Ga", 0.0, 0.5, 0.2256], ["Ga", 0.1667, 0.8333, 0.2256], ["Ga", 0.0, 0.0, 0.2256], ["Ga", 0.1667, 0.3333, 0.2256], ["Ga", 0.3333, 0.6667, 0.2256], ["Ga", 0.3333, 0.1667, 0.2256], ["Ga", 0.5, 0.5, 0.2256], ["Ga", 0.6667, 0.8333, 0.2256], ["Ga", 0.5, 0.0, 0.2256], ["Ga", 0.6667, 0.3333, 0.2256], ["Ga", 0.8333, 0.6667, 0.2256], ["Ga", 0.8333, 0.1667, 0.2256], ["N", 0.1667, 0.6667, 0.2395], ["N", 0.3333, 1.0, 0.2395], ["N", 0.1667, 0.1667, 0.2395], ["N", 0.3333, 0.5, 0.2395], ["N", 0.5, 0.8333, 0.2395], ["N", 0.5, 0.3333, 0.2395], ["N", 0.6667, 0.6667, 0.2395], ["N", 0.8333, 1.0, 0.2395], ["N", 0.6667, 0.1667, 0.2395], ["N", 0.8333, 0.5, 0.2395], ["N", 0.0, 0.8333, 0.2395], ["N", 1.0, 0.3333, 0.2395], ["H", 0.3333, 1.0, 0.2617], ["H", 0.1667, 0.1667, 0.2617], ["H", 0.3333, 0.5, 0.2617], ["H", 0.5, 0.8333, 0.2617], ["H", 0.6667, 0.6667, 0.2617], ["H", 0.6667, 0.1667, 0.2617], ["H", 0.8333, 0.5, 0.2617], ["H", 0.0, 0.8333, 0.2617], ["H", 1.0, 0.3333, 0.2617], ["Ti", 0.0064, 0.8298, 0.669], ["O", 0.6507, 0.4466, 0.6977], ["O", 0.285, 0.39, 0.8891], ["O", 0.4376, 0.2482, 0.7878], ["Ti", 0.4789, 0.8224, 0.6697], ["O", 0.7419, 0.0315, 0.7744], ["O", 0.9474, 0.3212, 0.7542], ["O", 0.5862, 0.253, 0.9107], ["O", 0.158, 0.8024, 0.9615], ["O", 0.2224, 0.3027, 0.756], ["O", 0.0714, 0.6041, 0.8069], ["Ca", 0.1352, 0.0778, 0.7348], ["O", 0.3504, 0.9629, 0.9075], ["O", 0.4368, 0.7684, 0.9066], ["Ti", 0.3362, 0.8115, 0.9325], ["O", 0.2242, 0.2691, 0.8305], ["Ca", 0.1277, 0.663, 0.7202], ["O", 0.3432, 0.8544, 0.6966], ["Ti", 0.1012, 0.345, 0.7347], ["O", 0.4557, 0.9859, 0.9566], ["O", 0.187, 0.0739, 0.788], ["O", 0.357, 0.1591, 0.6478], ["O", 0.8049, 0.5085, 0.9113], ["Ca", 0.4926, 0.9567, 0.7385], ["O", 0.6812, 0.5538, 0.8584], ["Ti", 0.8498, 0.1032, 0.9235], ["O", 0.6413, 0.8668, 0.649], ["O", 0.1608, 0.4625, 0.6994], ["O", 0.4599, 0.1605, 0.6938], ["O", 0.6888, 0.0219, 0.8972], ["Ti", 0.9032, 0.5549, 0.7903], ["O", 0.617, 0.045, 0.8443], ["Ti", 0.2323, 0.6756, 0.7854], ["O", 0.9379, 0.6825, 0.6997], ["Ti", 0.6548, 0.4031, 0.8817], ["Ti", 0.2875, 0.2792, 0.7921], ["O", 0.734, 0.3288, 0.8591], ["O", 0.8779, 0.2032, 0.6515], ["O", 0.1954, 0.5594, 0.7562], ["Ti", 0.8541, 0.9642, 0.7868], ["O", 0.4575, 0.4559, 0.6478], ["O", 0.7673, 0.3652, 0.79], ["O", 0.1522, 0.9556, 0.6951], ["Ti", 0.4271, 0.1207, 0.9293], ["O", 0.4125, 0.7375, 0.8045], ["O", 0.1592, 0.8495, 0.6483], ["Ti", 0.6043, 0.7425, 0.7182], ["O", 0.806, 0.8974, 0.9123], ["O", 0.8146, 0.6238, 0.8108], ["O", 0.4535, 0.9604, 0.6491], ["Ti", 0.3286, 0.47, 0.6745], ["O", 0.4425, 0.484, 0.7944], ["Ca", 0.3615, 0.5301, 0.928], ["O", 0.329, 0.6796, 0.9593], ["O", 0.9322, 0.6328, 0.7542], ["Ti", 0.7734, 0.7299, 0.8406], ["O", 0.046, 0.8574, 0.9146], ["Ti", 0.4888, 0.3158, 0.671], ["Ti", 0.8094, 0.5004, 0.6772], ["Ti", 0.9735, 0.9395, 0.894], ["O", 0.918, 0.797, 0.866], ["O", 0.346, 0.074, 0.7439], ["O", 0.6609, 0.1918, 0.7401], ["O", 0.6693, 0.8184, 0.9619], ["Ti", 0.6842, 0.6818, 0.9453], ["O", 0.89, 0.4087, 0.6951], ["Ti", 0.5229, 0.6669, 0.7847], ["O", 0.8595, 0.6609, 0.649], ["O", 0.6479, 0.7849, 0.8577], ["O", 0.9094, 0.1767, 0.8539], ["O", 0.6639, 0.3667, 0.6488], ["Ti", 0.7725, 0.2168, 0.7684], ["O", 0.0191, 0.188, 0.7135], ["Ti", 0.6189, 0.8175, 0.8937], ["O", 0.5083, 0.7505, 0.7507], ["Ti", 0.0232, 0.1263, 0.8341], ["O", 0.6752, 0.3128, 0.9623], ["O", 0.7948, 0.8115, 0.7049], ["O", 0.9658, 0.9541, 0.6505], ["O", 0.9001, 0.9386, 0.8255], ["O", 0.3375, 0.1627, 0.9612], ["Ca", 0.6048, 0.3938, 0.819], ["O", 0.3608, 0.3494, 0.6952], ["Ca", 0.1823, 0.8518, 0.8727], ["O", 0.3521, 0.6605, 0.6491], ["Ca", 0.8325, 0.0157, 0.6814], ["O", 0.5057, 0.0402, 0.7886], ["O", 0.472, 0.3056, 0.8632], ["Ti", 0.0026, 0.3723, 0.6699], ["O", 0.1535, 0.6943, 0.9123], ["Ti", 0.4763, 0.9307, 0.8196], ["O", 0.2929, 0.1652, 0.9101], ["O", 0.5329, 0.5282, 0.961], ["Ca", 0.5338, 0.2993, 0.7375], ["Ti", 0.3243, 0.9939, 0.6767], ["O", 0.4655, 0.6405, 0.6933], ["O", 0.664, 0.6369, 0.7458], ["Ti", 0.8021, 0.3724, 0.9339], ["Ti", 0.2908, 0.2554, 0.8729], ["O", 0.1082, 0.0668, 0.8655], ["O", 0.9214, 0.8944, 0.7569], ["O", 0.9947, 0.1468, 0.7954], ["O", 0.5955, 0.6498, 0.9102], ["O", 0.8518, 0.2663, 0.9085], ["Ti", 0.8453, 0.7274, 0.7353], ["O", 0.6896, 0.7722, 0.8007], ["O", 0.049, 0.0268, 0.963], ["O", 0.1673, 0.3678, 0.6495], ["O", 0.256, 0.8299, 0.7671], ["O", 0.3159, 0.9109, 0.8306], ["Ti", 0.0231, 0.6951, 0.9367], ["Ti", 0.176, 0.1679, 0.9421], ["O", 0.8487, 0.685, 0.9596], ["O", 0.9637, 0.5053, 0.9566], ["O", 0.9942, 0.4993, 0.647], ["O", 0.8308, 0.1422, 0.9598], ["Ti", 0.7526, 0.1691, 0.8684], ["Ti", 0.3257, 0.0347, 0.7808], ["O", 0.2044, 0.3301, 0.959], ["O", 0.0254, 0.1306, 0.9138], ["O", 0.6111, 0.905, 0.7033]]}, "definitions": "The barrier for holes is the channel's valence edge less the insulator's, and that for electrons is the insulator's conduction edge less the channel's. By our own rule, the glass's valence edge passes over one filled level for every 20 anions, which in oxides usually puts it 0.2 to 0.7 eV under the highest, and with nitrogen can put it further. Its conduction edge passes over up to as many empty levels that are spread over fewer than ten atoms.", "run_times": ["r²SCAN and HSE06 on the channel's crystal (4 atoms): 11 s on 16 vCPUs (Intel Xeon).", "melt, quench and vibrations of the glass with PET-MAD, 6 runs (112 atoms): 832 to 1,968 s each on 4 vCPUs (AMD EPYC, Intel Xeon).", "r²SCAN relaxation of the glass in the DFT code, 6 runs (112 atoms): 443 to 1,408 s each on 16 vCPUs (Intel Xeon).", "levels of the glass in the DFT code, once with HSE06 and twice with dielectric-dependent PBE0, 6 runs (112 atoms): 625 to 1,072 s each on 16 vCPUs (Intel Xeon).", "melt and quench of the insulator on the channel with PET-MAD, 10 runs (289 atoms): 631 to 1,719 s each on 16 vCPUs (AMD EPYC, Intel Xeon).", "r²SCAN relaxation of the stack in the DFT code, 10 runs (379 atoms): 411 to 1,084 s each on 16 vCPUs (Intel Xeon)."]}